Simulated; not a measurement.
{"formula": "Ca(BH4)2", "space_group": "Fddd", "property": "second-order optical susceptibility", "method": {"name": "the symmetry of the structure as r²SCAN relaxed it, within 0.03 Å", "program": "dft", "known_error": "It is exact for that structure, but the relaxation can lose a weak distortion, and can't find one that the starting structure's symmetry forbids."}, "notes": ["The remaining notes are on the crystal's structure and ground state.", "The gap in r²SCAN is typically 20 to 30% too narrow, by our tests."], "values": {"powder_d_pm_per_V": 0.0, "largest_d_with_pump_and_harmonic_polarised_alike_pm_per_V": 0.0}, "structure": {"origin_choice": 2, "cell": {"a": 7.351, "b": 8.746, "c": 12.969}, "sites": [["Ca", "8a", 0.125, 0.125, 0.125], ["B", "16g", 0.125, 0.125, 0.3487], ["H", "32h", 0.0119, 0.3719, 0.205], ["H", "32h", 0.1108, 0.0126, 0.4031]], "relaxed_in": "r²SCAN", "starting_structure": "a calculated one from the Materials Project"}, "ground_state": {"method": "r²SCAN", "program": "dft", "energy_above_hull_meV_per_atom": 0, "magnetic_order": "none"}, "notes_on_the_results": {"notes": ["It is zero, since the crystal has an inversion centre.", "The remaining notes are on the crystal's structure and ground state.", "The crystal's relaxation began in space group Fdd2 with 22 atoms in the primitive cell, and ended within 0.03 Å of the higher symmetry of space group Fddd."]}}